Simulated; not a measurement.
{"material": "amorphous Hf₈₅La₁₅ oxynitride with 38% N", "family": "amorphous high-κ oxides", "design": {"base": "Hf", "second": "La", "second_percent": 15, "third": null, "third_percent": 0, "fourth": null, "fourth_percent": 0, "nitrogen": 38}, "nominal_atomic_percent": {"Hf": 32.47, "La": 5.73, "N": 23.48, "O": 38.31}, "method": "One cell of this glass, which learned potentials quenched from the melt and DFT then relaxed. One cell's values scatter about the glass's. Springs kept the hot anions from pairing. So fast a quench leaves more disorder than a real glass has, and the composition may really crystallise or unmix. VASP then calculated the cells in r²SCAN+rVV10 at one k-point, without spin. A cell counts as relaxed if no force is over 0.15 eV/Å. A learned potential proposes how the ions follow a strain or a field, and directions in which it slides are pinned. That can leave one cell's modulus a fifth too high. The moduli are Voigt's averages, an upper bound. Neighbours are counted within 1.32 times the cation's usual distance to its three nearest anions, and their means are over the cations. The mean bond length averages each kind of bond's median. The formation energy is from the elements' crystals and molecules, whose runs had their own cutoff and k-meshes, with no correction. The electrons' responses are plain r²SCAN's. The spectrum is of independent electrons on a finer mesh, with the empty bands raised by HSE06's shift. Tauc's line is fitted where α is 30,000 to 200,000 per cm, and no gap is given where it ends well below the cells' lowest transitions. The index is at 633 nm, from ε∞ in a finite field, with that spectrum's dispersion.", "check_against_measurements": {"summary": "Against measurements on dense films and bulk glasses of oxides and oxynitrides, this method's mean error, and its root-mean-square error in a change, were: density 1% low and 5% (45 cases); Young's modulus 18% low and 21% (29 cases); index 1% high and 3% (34 cases); dielectric constant κ 3% low and 37% (76 cases); Tauc gap 13% low and 23% (31 cases, and 1 with no value). Over amorphous materials of all sorts, they were 1% high and 2% for 50 bond lengths, and 1% high and 13% for 53 coordination numbers. No formation energy or thermal conductivity was compared.", "properties": {"density": {"bar": "met", "least_change_taken_as_resolved": "12%"}, "Young's modulus": {"bar": "missed, with an error in a change of 21% (23% among films), against a bar of 11% and 64% for predicting no change", "least_change_taken_as_resolved": "26%"}, "refractive index": {"bar": "missed, with an error in a change of 4.1% among films, against a bar of 3.5% and 19% for predicting no change", "least_change_taken_as_resolved": "7%"}, "dielectric constant κ": {"bar": "missed, with an error in a change of 37% (45% among films), against a bar of 15% and 90% for predicting no change", "least_change_taken_as_resolved": "57%"}, "Tauc gap": {"bar": "missed, with an error in a change of 23%, against a bar of 9% and 39% for predicting no change", "least_change_taken_as_resolved": "26%"}, "mean bond length": {"bar": "missed, with an error in a change of 2.7% among films, against a bar of 2% and 22% for predicting no change", "least_change_taken_as_resolved": "4%"}, "mean coordination number": {"bar": "missed, with an error in a change of 13% (15% among films), against a bar of 10% and 69% for predicting no change", "least_change_taken_as_resolved": "17%"}}}, "atoms_in_the_cell": {"Hf": 33, "La": 6, "N": 24, "O": 39}, "density_g_per_cm3": 9.041, "youngs_modulus_gpa": 134.01, "mean_coordination": 5.923, "mean_bond_length_angstrom": 2.185, "formation_energy_ev_per_atom": -2.928, "static_dielectric_constant": 23.218, "refractive_index": 2.335, "tauc_gap_ev": 3.605, "bulk_modulus_gpa": 125.598, "shear_modulus_gpa": 50.678, "electronic_dielectric_constant": 5.168, "hse06_gap_between_levels_at_gamma_ev": 3.584, "failures": [], "structure_from_the_learned_potential": {"cubic_cell_side_angstrom": 11.251, "positions_angstrom": {"Hf": [[1.419, 2.392, 2.723], [1.284, 7.881, 4.961], [4.162, 4.0, 1.518], [5.004, 8.756, 10.44], [4.986, 7.685, 4.896], [1.295, 10.72, 7.077], [3.512, 5.786, 8.668], [10.967, 8.314, 1.717], [6.233, 1.795, 7.007], [3.173, 5.211, 4.491], [5.662, 3.499, 9.482], [3.593, 8.62, 7.589], [4.009, 2.011, 4.565], [3.43, 7.691, 1.996], [6.637, 4.369, 3.971], [1.112, 7.598, 10.154], [1.259, 5.468, 1.267], [8.207, 10.373, 1.479], [9.112, 2.174, 10.01], [5.356, 10.37, 2.85], [6.571, 9.53, 6.905], [9.198, 0.048, 7.101], [6.159, 0.338, 10.693], [0.583, 2.312, 5.784], [9.575, 5.379, 9.842], [3.474, 1.312, 8.561], [3.286, 0.476, 0.931], [0.18, 11.18, 0.351], [11.229, 11.034, 3.654], [7.308, 3.044, 1.195], [8.051, 1.119, 4.489], [9.091, 3.655, 7.027], [0.036, 5.929, 7.032]], "La": [[1.191, 3.31, 9.73], [9.989, 4.636, 3.752], [7.181, 6.741, 1.288], [8.927, 8.372, 4.526], [6.693, 5.96, 7.276], [9.196, 8.885, 9.452]], "N": [[7.053, 3.46, 7.946], [10.128, 10.823, 1.748], [3.099, 7.735, 9.478], [2.17, 3.108, 4.63], [1.659, 7.519, 0.974], [5.509, 1.337, 8.937], [3.374, 2.225, 2.047], [3.134, 7.51, 4.073], [7.336, 10.879, 3.199], [2.937, 5.419, 2.496], [0.005, 9.208, 10.898], [6.165, 4.583, 1.904], [10.135, 3.51, 8.905], [10.849, 4.193, 6.064], [1.69, 8.742, 6.707], [8.383, 3.959, 11.033], [1.141, 0.291, 5.285], [9.371, 1.836, 6.133], [0.227, 8.982, 3.542], [1.41, 0.396, 1.917], [4.13, 6.667, 6.995], [6.887, 9.676, 11.174], [5.716, 8.787, 8.55], [7.163, 0.156, 6.277]], "O": [[8.032, 5.934, 3.352], [6.928, 7.878, 5.758], [6.309, 2.333, 4.929], [3.729, 3.497, 8.828], [10.88, 6.361, 2.334], [4.594, 3.765, 3.792], [4.319, 10.622, 10.541], [0.331, 3.756, 1.832], [4.234, 1.812, 6.574], [0.181, 5.641, 10.724], [10.582, 7.161, 5.555], [10.842, 10.639, 8.065], [10.865, 7.246, 8.793], [1.535, 1.764, 7.648], [10.944, 1.981, 3.833], [5.652, 8.328, 3.107], [3.667, 9.717, 1.728], [7.974, 4.577, 5.546], [5.368, 5.707, 4.917], [1.557, 5.334, 8.326], [1.555, 5.916, 5.516], [8.59, 9.27, 7.227], [4.898, 7.295, 0.64], [9.525, 10.758, 4.845], [3.109, 10.687, 8.006], [7.881, 1.121, 0.386], [8.121, 2.862, 3.118], [9.094, 5.716, 7.844], [8.863, 8.446, 1.987], [4.287, 0.153, 4.045], [8.446, 0.561, 8.943], [2.488, 1.25, 10.427], [4.745, 9.367, 5.972], [10.826, 1.622, 10.764], [5.554, 2.753, 0.091], [2.734, 4.514, 0.023], [8.492, 6.923, 10.522], [5.359, 0.487, 1.336], [5.458, 5.496, 9.345]]}}, "structure_relaxed_by_dft": {"cubic_cell_side_angstrom": 11.217, "positions_angstrom": {"Hf": [[1.554, 2.467, 2.724], [1.295, 7.834, 4.96], [4.166, 4.148, 1.357], [4.939, 8.815, 10.413], [4.998, 7.595, 4.852], [1.196, 10.642, 7.37], [3.495, 5.728, 8.898], [10.955, 8.41, 1.749], [6.644, 1.636, 7.212], [3.19, 5.097, 4.459], [5.718, 3.458, 9.509], [3.58, 8.499, 7.543], [4.267, 2.004, 4.839], [3.41, 7.679, 1.984], [6.631, 4.391, 3.92], [1.119, 7.592, 10.162], [1.167, 5.514, 1.29], [8.203, 10.361, 1.459], [9.031, 2.189, 9.797], [5.219, 10.372, 2.858], [6.601, 9.442, 6.85], [9.421, 11.179, 6.712], [6.082, 0.444, 10.857], [0.682, 2.308, 5.857], [9.566, 5.366, 9.762], [3.63, 1.138, 8.612], [3.147, 0.503, 0.861], [0.234, 11.207, 0.255], [11.149, 11.062, 3.617], [7.372, 3.1, 1.155], [7.868, 1.117, 4.404], [9.04, 3.701, 6.946], [0.123, 5.866, 7.034]], "La": [[1.245, 3.214, 9.779], [9.983, 4.634, 3.785], [7.166, 6.794, 1.211], [8.889, 8.171, 4.491], [6.627, 5.94, 7.358], [9.201, 8.851, 9.311]], "N": [[7.129, 3.525, 8.004], [10.178, 10.753, 1.745], [3.091, 7.777, 9.501], [2.351, 2.961, 4.718], [1.615, 7.543, 1.019], [5.681, 1.338, 9.043], [3.067, 2.472, 1.347], [3.138, 7.428, 4.053], [7.151, 10.97, 3.01], [2.874, 5.337, 2.481], [11.216, 9.203, 10.856], [6.213, 4.65, 1.83], [10.19, 3.518, 8.819], [10.893, 4.108, 6.055], [1.639, 8.68, 6.75], [8.327, 3.954, 10.851], [0.299, 0.182, 5.78], [9.012, 1.888, 6.046], [0.313, 9.03, 3.588], [1.407, 0.448, 2.018], [4.154, 6.547, 7.12], [6.777, 9.697, 0.037], [5.768, 8.74, 8.563], [7.081, 0.01, 6.037]], "O": [[7.998, 6.001, 3.347], [6.913, 7.747, 5.735], [6.32, 2.443, 5.048], [3.725, 3.317, 9.017], [10.834, 6.419, 2.387], [4.615, 3.59, 3.553], [4.257, 10.752, 10.401], [0.301, 3.791, 1.939], [4.499, 1.67, 6.787], [0.152, 5.602, 10.722], [10.6, 7.015, 5.466], [10.686, 10.6, 8.313], [10.879, 7.193, 8.767], [1.693, 1.668, 7.656], [11.114, 1.995, 3.92], [5.598, 8.324, 3.084], [3.645, 9.672, 1.636], [7.971, 4.676, 5.499], [5.248, 5.574, 4.903], [1.606, 5.228, 8.327], [1.609, 5.827, 5.496], [8.669, 9.227, 7.043], [4.867, 7.287, 0.604], [9.307, 10.738, 4.581], [3.185, 10.559, 7.932], [7.925, 1.13, 0.334], [8.094, 2.921, 3.101], [9.112, 5.742, 7.772], [8.833, 8.45, 2.0], [4.092, 0.27, 4.013], [8.339, 0.767, 8.467], [2.08, 0.865, 10.352], [4.752, 9.256, 5.933], [10.66, 1.621, 10.72], [5.634, 2.701, 0.153], [2.81, 4.938, 11.051], [8.479, 6.924, 10.437], [5.132, 0.596, 1.427], [5.461, 5.443, 9.441]]}}, "run_times": ["melt and quench on the learned potential PET-MAD-S 1.6 (with VASP's single points, to correct its pressure), 6 runs (100 to 102 atoms): 4,204 to 6,173 s each on 4 vCPUs (Intel Xeon).", "r²SCAN+rVV10 relaxation in VASP, 6 runs (100 to 102 atoms): 1,071 to 7,020 s each on 16 vCPUs (AMD EPYC, Intel Xeon).", "r²SCAN response to a field in VASP, 4 runs (102 atoms): 1,774 to 4,652 s each on 16 vCPUs (AMD EPYC, Intel Xeon).", "r²SCAN+rVV10 force constants in VASP, 4 runs (102 atoms): 1,076 to 1,213 s each on 16 vCPUs (AMD EPYC).", "r²SCAN+rVV10 elastic constants in VASP, 6 runs (100 to 102 atoms): 1,475 to 2,035 s each on 16 vCPUs (AMD EPYC).", "HSE06 levels in VASP, 4 runs (102 atoms): 472 to 572 s each on 16 vCPUs (AMD EPYC).", "r²SCAN optical spectrum in VASP, 4 runs (102 atoms): 1,140 to 1,505 s each on 16 vCPUs (AMD EPYC)."]}